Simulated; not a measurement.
{"formula": "SrTa2O3(PO4)2", "space_group": "R-3m", "property": "band gap", "method": {"name": "HSE06, without phonons or spin–orbit coupling, but for the values that name the coupling", "program": "dft"}, "notes": ["The change that spin–orbit coupling makes to the gap is from HSE06 made self-consistent with it."], "values": {"band_gap_eV": 4.22, "gap_type": "direct", "valence_top_at": "Γ", "conduction_bottom_at": "Γ", "least_direct_gap_eV": 4.22, "band_gap_with_spin_orbit_eV": 4.15, "least_direct_gap_with_spin_orbit_eV": 4.15}, "structure": {"cell": {"a": 5.268, "c": 27.808}, "sites": [["Sr", "3a", 0, 0, 0], ["Ta", "6c", 0, 0, 0.1272], ["P", "6c", 0, 0, 0.3937], ["O", "6c", 0, 0, 0.3398], ["O", "9d", 0.5, 0, 0.5], ["O", "18h", 0.1594, 0.8406, 0.5866]], "relaxed_in": "r²SCAN", "starting_structure": "a calculated one, made by putting other elements into a structure from the Materials Project or the Crystallography Open Database and relaxing it with the learned potential PET-OMat"}, "ground_state": {"method": "r²SCAN", "program": "dft", "energy_above_hull_meV_per_atom": 32, "band_gap_eV": 3.17, "band_gap_with_spin_orbit_eV": 3.08, "magnetic_order": "none"}, "notes_on_the_results": {"on_the_method": {"known_error": "In our tests on 35 oxides of early transition metals to which it gave over 4 eV, HSE06's gap was always wider than the measured one, mostly an edge of absorption, by 1.0 eV on average."}}, "run_times": {"this_property": ["HSE06 single point with band energies (16 atoms, 36 k-points, bands at 2 k-points): 28 s on 16 vCPUs (AMD EPYC).", "HSE06 single point (16 atoms, 25 k-points): 10 s on 16 vCPUs (AMD EPYC).", "HSE06+SOC single point (16 atoms, 25 k-points): 48 s on 16 vCPUs (AMD EPYC).", "Together these used 23 vCPU-minutes."]}}